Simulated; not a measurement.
{"formula": "SrZnAl3", "space_group": "I4mm", "property": "orbital make-up of the electronic states", "method": {"name": "r²SCAN, with Löwdin's projections of the states", "program": "our DFT code", "known_error": "In our tests on 61 crystals, our DFT code and VASP agreed within 0.05 eV on a centre and 1 point on a share nine times in ten, but another choice of orbitals often changes a share by 10 to 60% of itself, and typically moves a centre by 0.1 eV, or by 0.3 for an early metal's d and 0.7 for a metal's p."}, "notes": ["Our DFT code projects the states on free atoms' orbitals, made orthogonal by Löwdin's method, and our own script averages over energy, so counts and shares are approximate.", "A shell's centre is the mean energy of the middle 80% of its filled states, over all its element's atoms, and its marks are the means around their 10% and 90% points. Its count includes its share of the bonds, so a formally empty shell has one too.", "In our tests against measurement (in arXiv:1505.05245 and arXiv:2007.11150), r²SCAN put the d states of Zn and Cd 1.6 to 3.2 eV too high.", "Energies are from the Fermi level, and states are counted down to −17 eV. A shell may have gaps between its marks, so its centre is a mean and needn't be a level. Weight in a distant band can pull a mark far out, and the centre too.", "Densities of states are of both spins, and are converged to about 5%, except beside narrow peaks and in dips. Those at the Fermi level are averaged over about 0.1 eV, so beside a steep edge they take in its tail.", "The rest of the states lies in shells that aren't named, such as most elements' outer s, or in no orbital, as between the atoms. Most metals' empty p shells aren't projected on, so their neighbours' counts and shares take in part of that weight.", "The empty d shell of Sr is projected on for the shares, and not for the counts.", "The d shell of Sr is wide enough to take in part of the neighbours' states, so its weight at the Fermi level can be too high."], "structure": {"cell": {"a": 4.279, "c": 11.479}, "sites": [["Sr", "2a", 0, 0, 0], ["Zn", "2a", 0, 0, 0.3885], ["Al", "2a", 0, 0, 0.6127], ["Al", "4b", 0, 0.5, 0.2553]], "relaxed_in": "r²SCAN", "starting_structure": "a calculated one from the Alexandria database"}, "values": {"filled_shells": {"Zn 3d": {"electrons_per_atom": 9.9, "centre_eV": -7.59, "lower_mark_eV": -7.7, "upper_mark_eV": -7.4}, "Al 3p": {"electrons_per_atom": 2.6, "centre_eV": -2.85, "lower_mark_eV": -6.9, "upper_mark_eV": -0.6}}, "states_at_the_fermi_level_per_eV_per_atom": 0.24, "mean_states_per_eV_per_atom_in_ranges_from_the_fermi_level": {"−1.5 to 0 eV": 0.41, "−0.3 to 0 eV": 0.31, "0 to 0.3 eV": 0.19, "0 to 1.5 eV": 0.3}, "shares_at_the_fermi_level_percent": {"Al 3p": 55, "Sr 4d": 26, "Zn 3d": 1, "the rest": 18}, "states_at_the_fermi_level_per_eV_per_atom_of_its_element": {"Sr 4d": 0.32, "Zn 3d": 0.008, "Al 3p": 0.22}}, "ground_state": {"method": "r²SCAN", "program": "our DFT code", "energy_above_hull_meV_per_atom": 0, "magnetic_order": "none"}, "notes_on_the_results": {"notes": ["Within 1.5 eV of the Fermi level the density of states, per eV and atom and averaged over about 0.1 eV, is highest (0.59) at the lower end of that range. Within 1.5 eV of the Fermi level it is lowest (0.15) at +0.30 eV."]}, "run_times": {"this_property": ["Our DFT code, r²SCAN single point with density of states, 2 runs (5 atoms, 9×9×9 k-mesh, 16×16×16 k-mesh for the density of states): 44 to 49 s each on 4 vCPUs (AMD EPYC).", "Of these, the runs added for the analysis of the shells (methods run: r²SCAN) used 2.9 vCPU-minutes.", "Of these, the runs added for the analysis of the Fermi level (methods run: r²SCAN) used 3.3 vCPU-minutes.", "A calculation may also rest on runs that weren't added for it."]}}